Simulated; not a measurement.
{"formula": "LaRuH5", "space_group": "P2_1/m", "property": "optical response and colour of a metal", "method": {"name": "r²SCAN", "program": "dft", "known_error": "In our tests on 21 metals, its reflectance near 633 nm missed the measured one by 4 percentage points in the median, but by 19 to 28 in copper, TiN and AuAl₂, and in an earlier test by 38 in VN."}, "notes": ["The spectrum is that of independent particles, without local fields or spin–orbit coupling. The free electrons' damping isn't calculated, but taken as 0.1 eV. The transitions between bands are smeared by 0.1 eV, and their lifetimes, which would smooth peaks and dips, are left out.", "A reflectance is a flat surface's at normal incidence, and the colour is that of its mirror reflection in daylight. They and ε are means over polarisations. The film is free-standing and has that mean ε, and the sunlight is AM1.5G. The sphere is far smaller than the wavelength, and a value for a range is a mean over photon energy. The dip is the lowest clear local minimum from 390 to 750 nm, and its place is only rough.", "r²SCAN misplaces the f levels of La, so the transitions from or to them are unreliable."], "caution": "Some of these results are doubtful; see the notes after them.", "structure": {"cell": {"a": 4.719, "b": 4.709, "c": 6.381, "beta": 110.76}, "sites": [["La", "2e", 0.1303, 0.25, 0.282], ["Ru", "2e", 0.3765, 0.25, 0.8303], ["H", "2e", 0.0046, 0.25, 0.6877], ["H", "4f", 0.2972, 0.5162, 0.009], ["H", "4f", 0.3692, -0.0008, 0.643]], "relaxed_in": "r²SCAN", "starting_structure": "a guess, made by putting other elements into another crystal's structure, and relaxing or resizing it with learned potentials"}, "values": {"unscreened_plasma_energy_of_free_electrons_eV": null, "polarisation_of_plasmon_and_onset": "none, as they are those of the mean ε", "lowest_plasmon_eV": null, "interband_onset_eV": null, "reflectance_percent": {"450 nm": 31, "550 nm": 26, "633 nm": 26, "650 nm": 26}, "permittivity_at_633_nm": {"ε1": 6.9, "ε2": 4.6}, "dip_in_reflectance": {"wavelength_nm": 610, "reflectance_percent": 25}, "interband_ε2": {"0.5 eV": 5.4, "0.75 eV": 6.4, "1 eV": 7.6, "1.25 eV": 6.0, "1.5 eV": 5.9, "2 eV": 4.5, "3 eV": 6.1, "5 eV": 6.8}, "colour_CIELAB": {"L*": 59, "a*": -1, "b*": -5, "C*": 5}, "sunlight_absorbed_by_an_opaque_piece_percent": 71, "daylight_through_a_10_nm_film_percent": 58, "width_of_hyperbolic_range_eV": 0.11, "absorption_of_a_small_sphere_in_water_um2_per_um3": {"400 to 700 nm": 10, "700 to 1350 nm": 5.7}, "mean_interband_ε2_from_800_to_2500_nm": 6.3}, "ground_state": {"method": "r²SCAN", "program": "dft", "energy_above_hull_meV_per_atom": 0, "magnetic_order": "none"}, "notes_on_the_results": {"notes": ["In this method it is a semimetal, whose few free carriers depend on how the Fermi level is smeared. Their plasma energy comes out about 1.5 eV (1.9 at 43° from a, 1.4 along b and 0.9 at 23° from c), which is too rough to count as a value, and the plasmon gets none either.", "Up to 8 eV, the mean ε₂ of the transitions between bands has local peaks of 7.5 at 1.0 eV, 7.4 at 2.7 eV and 6.8 at 5.0 eV. It is already over 1 at 0.3 eV, the lowest energy that is looked at, so no onset is given.", "At 633 nm, depending on the polarisation, the reflectance runs from 23 to 28%, a contrast of 4 points by the unrounded values.", "The absorption of a small sphere of it in water has no strong, clear peak between 0.5 and 5 eV, but rises to 31 μm² per μm³ by 5 eV. The sphere's plasmon needs ε₁ near −3.5 and a small ε₂.", "From 0.32 eV to 0.43 eV the crystal is hyperbolic: ε₁ is negative for one polarisation and positive for another, and in both larger in size than ε₂. The loss matters least at 0.34 eV, where ε is −22 + 18i at 48° from a and 5.8 + 4.7i at 28° from c. Its lower end is set by the positive ε₁, and just beyond it ε is 4.8 + 5.0i at 27° from c. Its upper end is set by the negative ε₁, and just beyond it ε is −9.8 + 9.9i at 49° from a."]}, "run_times": {"this_property": ["r²SCAN single point with independent-particle optics (14 atoms, 480 k-points, 240-point k-mesh for the optics, 113 bands, k·p interpolation between the k-points): 25 s on 16 vCPUs (Intel Xeon)."]}}